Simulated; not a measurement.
{"formula": "Rh3Ga", "space_group": "Pmmn", "property": "electric field gradients and quadrupole couplings", "method": {"name": "r²SCAN", "program": "dft", "known_error": "In our tests on 74 crystals, 83 quadrupole couplings of various elements lay typically 10% from the measured ones, and within 25% four times in five, though small ones can be far off."}, "notes": ["The gradients are for atoms at rest. Vzz is the tensor's principal value of largest size. A coupling is the size of eQVzz/h, for the isotope's tabulated quadrupole moment Q (Stone, IAEA, INDC(NDS)-0833, 2021). A site's number counts its element's sites in the structure's order."], "caution": "Some of these results are doubtful; see the notes after them.", "values": {"sites": {"Rh1": {"Vzz_1e21_V_per_m2": -2.38, "asymmetry": 0.05}, "Rh2": {"Vzz_1e21_V_per_m2": 2.25, "asymmetry": 0.44}, "Ga": {"Vzz_1e21_V_per_m2": -1.02, "asymmetry": 0.63, "Vzz_axis": "along c", "isotope": "69Ga", "quadrupole_coupling_size_MHz": 4.22, "highest_NQR_line_MHz": 2.24}}}, "structure": {"origin_choice": 2, "cell": {"a": 4.398, "b": 5.461, "c": 4.591}, "sites": [["Rh", "2a", 0.25, 0.25, 0.167], ["Rh", "4e", 0.25, 0.5019, 0.6705], ["Ga", "2b", 0.25, 0.75, 0.1696]], "relaxed_in": "r²SCAN", "starting_structure": "a calculated one from the Alexandria database"}, "ground_state": {"method": "r²SCAN", "program": "dft", "energy_above_hull_meV_per_atom": 54, "magnetic_order": "none"}, "notes_on_the_results": {"notes": ["By Löwdin's projections, Ga's p orbital along the axis of Vzz holds 0.79 electrons, and the two across it 0.76 each on average. These counts move charge from anions to cations, so they compare only between sites with like neighbours, and to about 0.03 electron. In our tests an imbalance of under 0.2 electron followed the gradient poorly.", "At Rh1 and Rh2, a coarser mesh of k-points may change the gradient by up to a quarter, or by 0.04 × 10²¹ V/m² where it is small.", "The remaining notes are on the crystal's structure and ground state.", "Another structure of this formula, one from the Materials Project in space group I4/mmm, lies 39 meV per atom below the crystal."]}, "run_times": {"this_property": ["r²SCAN single point with electric field gradients, 2 runs (8 atoms): 18 s (1,760 k-points) and 41 s (3,600 k-points) on 16 vCPUs (Intel Xeon).", "r²SCAN single point (8 atoms, 768 k-points): 49 s on 4 vCPUs (Intel Xeon).", "Together these used 19 vCPU-minutes."]}}